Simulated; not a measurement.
{"formula": "Sc2Fe3Ru", "space_group": "R-3m", "property": "plasma frequency and Fermi velocity", "method": {"name": "r²SCAN", "program": "The DFT code and BoltzTraP2 26.3.1", "known_error": "In our tests on 28 metals, its plasma frequencies missed the measured ones by 13% in the median and were mostly too high, most of all in the magnets Fe and FeSn, at 1.7 and 2.6 times the measured."}, "notes": ["BoltzTraP2 interpolated the bands from 580 irreducible k-points. The sums over the Fermi surface are at 300 K, without spin–orbit coupling. The plasma frequency is Drude's, unscreened. All electrons are taken to have one mean free path λ, which isn't calculated. Correlations that make electrons heavier are left out.", "These are the figures of the magnetic order that is given, and can change much with that order.", "The remaining notes are on the crystal's structure and ground state.", "r²SCAN puts the magnetic metals Cr, Fe and Co too low in energy beside many of their compounds, so one that has been made can seem unstable, most of all where that element is among its competing phases.", "r²SCAN can give a metal moments that are too large, or that the real one lacks, and can choose the wrong order."], "caution": "The crystal's structure or ground state is in some doubt; see the notes after the results.", "structure": {"cell": {"a": 5.009, "c": 12.543}, "sites": [["Sc", "6c", 0, 0, 0.3748], ["Fe", "9d", 0.5, 0, 0.5], ["Ru", "3a", 0, 0, 0]], "relaxed_in": "r²SCAN", "starting_structure": "a calculated one from the Alexandria database"}, "values": {"plasma_frequency_eV": 3.33, "rms_fermi_velocity_1e5_m_per_s": 3.61, "resistivity_times_mean_free_path_1e-16_ohm_m2": 17.7, "lowest_plasma_frequency_eV": 3.03, "highest_plasma_frequency_eV": 3.88, "resistivity_times_mean_free_path_along_best_axis_1e-16_ohm_m2": 14.3, "resistivity_times_mean_free_path_along_worst_axis_1e-16_ohm_m2": 20.0, "spin_polarisation_of_current_percent": 36}, "ground_state": {"method": "r²SCAN", "program": "dft", "energy_above_hull_meV_per_atom": 1, "magnetic_order": "ferrimagnetic"}, "notes_on_the_results": {"notes": ["The plasma frequency is 3.03 eV in the ab plane and 3.88 along c, with a root mean square of 3.33.", "The resistivity times λ is 20.0 × 10⁻¹⁶ Ω m² in the ab plane and 14.3 along c, with a harmonic mean of 17.7.", "The mean plasma frequency is 2.74 eV for the majority spin and 1.89 eV for the minority spin, which add in squares. In these sums the two spins have 0.35 and 0.14 states per eV and atom, with root-mean-square velocities of 3.51 and 3.83 × 10⁵ m/s. With one relaxation time, the current's spin polarisation is 36%, in favour of the majority spin.", "The remaining notes are on the crystal's structure and ground state.", "Learned potentials relaxed some other structures of this formula and put them higher, and DFT didn't calculate them, so one may still be lower."]}, "run_times": {"this_property": ["r²SCAN single point with band energies, 5 runs (6 atoms, 1,024 k-points, spin-polarised): from 11 s (bands at 85 k-points) to 22 s (bands at 580 k-points) on 16 vCPUs (AMD EPYC), summing to 81 s.", "BoltzTraP2, band interpolation and Boltzmann transport, 3 runs (6 atoms, 10 bands): from 9 s (85 irreducible k-points) to 14 s (580 irreducible k-points) on 4 vCPUs (AMD EPYC), summing to 32 s.", "Together these used 24 vCPU-minutes."]}}